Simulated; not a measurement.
{"formula": "Zr3WN6", "space_group": "Cmc2_1", "property": "surface energy and band edges", "of": {"face": "(1 3 0)", "termination": "N, with Zr at 0.22 Å and N at 0.34 Å beneath it as cut"}, "method": {"name": "r²SCAN on a slab, with HSE06 for the band edges that are marked so", "program": "dft", "known_error": "In our tests on ten faces, ionisation energies were on average 0.4 eV off in HSE06 and 0.8 in r²SCAN, and up to 1.1 and 1.7 too low (MgO), and seven faces' affinities 0.3 and 0.4 eV off on average, and up to 0.9 and 1.2; the surface energy is untested."}, "notes": ["The band edges are the crystal's own, and leave out the face's states in the gap.", "The cut parts a slightly buckled plane of atoms, and a face that ends in the whole plane can have very different values.", "The cut breaks 21.5 Zr–N (2.09 to 2.43 Å) bonds per nm², for the two new faces together.", "The slab is bare and stoichiometric. A learned potential (PET-OMat) chose its cut and starting positions, from which r²SCAN relaxed it, with its middle held. A reconstruction may have been missed.", "The values leave out spin–orbit coupling.", "The remaining notes are on the crystal's structure and ground state.", "The gap in r²SCAN is typically 20 to 30% too narrow, by our tests."], "structure": {"cell": {"a": 8.592, "b": 10.934, "c": 5.321}, "sites": [["Zr", "4a", 0, 0.0951, 0], ["Zr", "8b", 0.1953, 0.4041, 0.0538], ["W", "4a", 0, 0.299, 0.5816], ["N", "4a", 0, 0.2875, 0.2274], ["N", "4a", 0, 0.4568, 0.7186], ["N", "8b", 0.1616, 0.019, 0.2777], ["N", "8b", 0.1631, 0.2299, 0.7531]], "relaxed_in": "r²SCAN", "starting_structure": "a calculated one from the Alexandria database", "slab": {"atoms": 120, "thickness_A": 20.1, "surface_cell": {"a": 5.32, "b": 14.0, "gamma": 90.0}}}, "values": {"surface_energy_J_per_m2": 1.65, "ionisation_energy_eV": 5.14, "electron_affinity_eV": 3.17, "ionisation_energy_hse06_eV": 5.56, "electron_affinity_hse06_eV": 2.97, "gap_at_face_eV": 1.45, "filled_surface_states_above_valence_top_eV": 0.52, "tensile_surface_stress_averaged_over_directions_N_per_m": 0.0, "outer_atoms_move_out_from_slab_middle_A": {"N": -0.29}}, "ground_state": {"method": "r²SCAN", "program": "dft", "energy_above_hull_meV_per_atom": 0, "magnetic_order": "none"}, "run_times": {"this_property": ["The learned potential PET-OMat, first guess at the structure, which DFT may not use (20 atoms): 13 s on 4 vCPUs (AMD EPYC).", "The learned potential PET-OMat, screening and relaxations of candidate slabs, 3 runs (at most 128 atoms): from 2.1 min (1 face) to 12 min (13 faces) on 16 vCPUs, summing to 20 min.", "r²SCAN relaxation in a fixed cell, 6 runs (cell with vacuum): from 22 s (40 atoms, 12 k-points, 7 steps) to 1.8 min (120 atoms, 8 k-points, 8 steps) on 16 vCPUs (AMD EPYC), summing to 4.8 min.", "r²SCAN single point, 6 runs (cell with vacuum): from 13 s (40 atoms, 12 k-points) to 63 s (120 atoms, 8 k-points) on 16 vCPUs (AMD EPYC), summing to 2.5 min.", "r²SCAN single point, 6 runs: from 20 s (40 atoms, 6 k-points, cell with vacuum) to 42 s (40 atoms, 12 k-points, cell with vacuum) on 4 vCPUs, summing to 2.8 min.", "r²SCAN single point with band energies, 3 runs (cell with vacuum): from 39 s (60 atoms, 12 k-points, bands at 22 k-points) to 1.8 min (120 atoms, 8 k-points, bands at 18 k-points) on 16 vCPUs (AMD EPYC), summing to 3.3 min.", "r²SCAN single point with band energies, 2 runs (20 atoms, bands at 1 k-point): 10 s (36 k-points) and 22 s (54 k-points) on 4 vCPUs.", "HSE06 single point with band energies (20 atoms, 54 k-points, bands at 3 k-points): 52 s on 16 vCPUs (AMD EPYC).", "HSE06 single point, 3 runs (cell with vacuum): from 63 s (40 atoms, 6 k-points) to 1.9 min (80 atoms, 3 k-points) on 16 vCPUs (AMD EPYC), summing to 4.1 min.", "Together these used 9.8 vCPU-hours.", "These runs were for 3 cuts of its faces together."]}}